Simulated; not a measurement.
{"material": "amorphous Al₅₂Ti₂₆Zr₁₃Bi₉ oxide", "family": "optical oxide films and glasses", "design": {"base": "Al", "second": "Ti", "second_percent": 26, "third": "Zr", "third_percent": 13, "fourth": "Bi", "fourth_percent": 9}, "nominal_atomic_percent": {"Al": 19.29, "Bi": 3.34, "O": 62.89, "Ti": 9.65, "Zr": 4.82}, "method": "One cell of this glass, which learned potentials quenched from the melt and DFT then relaxed. One cell's values scatter about the glass's. Springs kept the hot anions from pairing. So fast a quench leaves more disorder than a real glass has, and the composition may really crystallise or unmix. VASP then calculated the cells in r²SCAN+rVV10 at one k-point, without spin. A learned potential proposes how the ions follow a strain or a field, and directions in which it slides are pinned. That can leave one cell's modulus a fifth too high. The moduli are Voigt's averages, an upper bound. Neighbours are counted within 1.32 times the cation's usual distance to its three nearest anions, and their means are over the cations. The mean bond length averages each kind of bond's median. The formation energy is from the elements' crystals and molecules, with no correction. The electrons' responses are plain r²SCAN's. The spectrum is of independent electrons on a finer mesh, with the empty bands raised by HSE06's shift. Tauc's line is fitted where α is 30,000 to 200,000 per cm, and no gap is given where it ends well below the cells' lowest transitions. The index is at 633 nm, from ε∞ in a finite field, with that spectrum's dispersion.", "check_against_measurements": {"summary": "Against measurements on dense films and bulk glasses of oxides and oxynitrides, this method's mean error, and its root-mean-square error in a change, were: density 1% low and 5% (45 cases); Young's modulus 18% low and 21% (29 cases); index 1% high and 3% (34 cases); dielectric constant κ 3% low and 37% (76 cases); Tauc gap 13% low and 23% (31 cases, and 1 with no value). Over amorphous materials of all sorts, they were 1% high and 2% for 50 bond lengths, and 1% high and 13% for 53 coordination numbers. No formation energy or thermal conductivity was compared.", "properties": {"density": {"bar": "met", "least_change_taken_as_resolved": "12%"}, "Young's modulus": {"bar": "missed, with an error in a change of 21% (23% among films), against a bar of 11% and 64% for predicting no change", "least_change_taken_as_resolved": "26%"}, "refractive index": {"bar": "missed, with an error in a change of 4.1% among films, against a bar of 3.5% and 19% for predicting no change", "least_change_taken_as_resolved": "7%"}, "dielectric constant κ": {"bar": "missed, with an error in a change of 37% (45% among films), against a bar of 15% and 90% for predicting no change", "least_change_taken_as_resolved": "57%"}, "Tauc gap": {"bar": "missed, with an error in a change of 23%, against a bar of 9% and 39% for predicting no change", "least_change_taken_as_resolved": "26%"}, "mean bond length": {"bar": "missed, with an error in a change of 2.7% among films, against a bar of 2% and 22% for predicting no change", "least_change_taken_as_resolved": "4%"}, "mean coordination number": {"bar": "missed, with an error in a change of 13% (15% among films), against a bar of 10% and 69% for predicting no change", "least_change_taken_as_resolved": "17%"}}}, "atoms_in_the_cell": {"Al": 19, "Bi": 3, "O": 63, "Ti": 10, "Zr": 5}, "density_g_per_cm3": 4.411, "youngs_modulus_gpa": 138.079, "mean_coordination": 5.27, "mean_bond_length_angstrom": 1.944, "formation_energy_ev_per_atom": -3.186, "static_dielectric_constant": 15.821, "refractive_index": 2.038, "tauc_gap_ev": 4.263, "bulk_modulus_gpa": 100.415, "shear_modulus_gpa": 54.327, "electronic_dielectric_constant": 3.997, "hse06_gap_between_levels_at_gamma_ev": 4.142, "failures": [], "structure_from_the_learned_potential": {"cubic_cell_side_angstrom": 10.487, "positions_angstrom": {"Al": [[7.954, 4.019, 4.432], [6.738, 9.927, 0.991], [8.376, 7.215, 4.715], [1.415, 1.736, 9.094], [4.998, 4.133, 1.271], [10.288, 1.638, 0.794], [4.43, 7.35, 1.204], [2.702, 2.536, 1.5], [5.0, 3.093, 4.355], [5.001, 8.471, 9.273], [3.993, 0.022, 1.146], [1.931, 9.261, 8.092], [4.111, 2.447, 9.313], [4.566, 5.391, 8.945], [5.006, 7.919, 4.301], [1.645, 4.426, 7.906], [3.325, 7.149, 7.056], [6.678, 0.534, 8.546], [1.96, 8.604, 0.792]], "Bi": [[0.681, 5.398, 0.992], [7.285, 6.561, 1.999], [4.202, 0.37, 6.591]], "O": [[3.813, 1.626, 0.387], [2.422, 0.44, 8.405], [8.265, 2.759, 3.218], [0.801, 4.951, 9.463], [0.255, 8.936, 1.291], [1.331, 8.598, 9.581], [8.323, 9.926, 8.428], [10.158, 7.258, 5.277], [8.719, 7.917, 3.04], [2.631, 3.053, 8.63], [5.028, 2.871, 2.546], [3.815, 8.916, 0.308], [8.094, 8.821, 5.541], [8.738, 5.524, 3.992], [5.616, 5.079, 7.584], [8.22, 4.886, 9.057], [6.452, 10.412, 6.877], [5.072, 5.76, 1.868], [1.762, 4.063, 6.084], [6.288, 4.29, 4.944], [2.399, 6.872, 1.166], [7.842, 1.911, 8.439], [3.859, 2.245, 5.482], [6.777, 3.74, 1.21], [3.713, 8.624, 8.027], [9.792, 6.769, 0.016], [7.731, 6.481, 6.337], [5.48, 0.275, 1.972], [0.049, 9.582, 3.968], [0.153, 5.403, 7.227], [0.252, 2.46, 7.956], [2.304, 9.627, 4.878], [10.312, 1.042, 2.473], [9.282, 3.533, 5.483], [4.815, 6.8, 9.948], [5.154, 1.54, 8.301], [1.789, 7.886, 6.767], [6.208, 7.899, 8.022], [1.025, 1.443, 5.022], [0.288, 9.837, 7.146], [3.656, 4.361, 4.148], [7.34, 1.297, 0.633], [3.879, 7.509, 3.052], [0.614, 3.56, 3.752], [3.064, 5.686, 8.011], [4.842, 3.955, 9.951], [3.017, 4.268, 1.543], [5.258, 9.561, 4.71], [2.572, 1.797, 3.07], [6.074, 8.207, 1.438], [8.372, 9.282, 0.722], [4.508, 6.941, 5.758], [6.226, 1.765, 4.347], [1.393, 2.234, 0.392], [10.336, 0.587, 9.793], [7.789, 0.029, 2.899], [8.897, 1.026, 5.486], [6.539, 7.01, 4.067], [2.461, 10.008, 1.94], [9.476, 3.162, 0.552], [9.195, 7.63, 8.249], [5.963, 9.915, 9.794], [1.546, 5.968, 3.761]], "Ti": [[0.637, 8.8, 5.607], [9.378, 9.476, 2.43], [2.201, 2.908, 4.761], [3.111, 5.721, 3.018], [6.708, 1.921, 2.291], [6.082, 5.812, 6.088], [9.66, 5.875, 8.769], [9.871, 2.151, 4.169], [1.634, 0.142, 3.547], [7.72, 8.425, 7.342]], "Zr": [[7.05, 0.014, 4.825], [0.131, 5.194, 5.169], [9.476, 1.088, 7.442], [7.836, 3.197, 10.068], [9.762, 8.951, 9.808]]}}, "structure_relaxed_by_dft": {"cubic_cell_side_angstrom": 10.508, "positions_angstrom": {"Al": [[7.968, 4.023, 4.441], [6.757, 9.952, 0.982], [8.389, 7.234, 4.723], [1.412, 1.743, 9.107], [5.002, 4.139, 1.269], [10.304, 1.635, 0.792], [4.428, 7.363, 1.205], [2.694, 2.538, 1.503], [5.007, 3.097, 4.365], [5.009, 8.494, 9.296], [4.001, 0.025, 1.154], [1.935, 9.283, 8.098], [4.108, 2.456, 9.339], [4.571, 5.407, 8.965], [5.02, 7.929, 4.319], [1.661, 4.448, 7.92], [3.334, 7.174, 7.068], [6.69, 0.536, 8.558], [1.964, 8.627, 0.789]], "Bi": [[0.691, 5.401, 1.015], [7.3, 6.579, 1.995], [4.222, 0.372, 6.608]], "O": [[3.815, 1.633, 0.397], [2.413, 0.444, 8.415], [8.272, 2.77, 3.222], [0.823, 4.973, 9.48], [0.258, 8.965, 1.285], [1.333, 8.624, 9.595], [8.333, 9.931, 8.433], [10.171, 7.268, 5.292], [8.741, 7.93, 3.053], [2.628, 3.063, 8.647], [5.042, 2.888, 2.556], [3.821, 8.94, 0.31], [8.121, 8.841, 5.563], [8.755, 5.536, 4.012], [5.633, 5.11, 7.608], [8.255, 4.893, 9.075], [6.46, 10.486, 6.87], [5.086, 5.772, 1.859], [1.766, 4.071, 6.098], [6.301, 4.294, 4.951], [2.41, 6.895, 1.173], [7.864, 1.905, 8.466], [3.857, 2.245, 5.481], [6.784, 3.742, 1.198], [3.722, 8.648, 8.044], [9.815, 6.776, 0.029], [7.739, 6.497, 6.345], [5.499, 0.285, 1.966], [0.065, 9.586, 3.973], [0.15, 5.412, 7.239], [0.244, 2.45, 7.964], [2.306, 9.664, 4.901], [10.325, 1.033, 2.471], [9.302, 3.53, 5.483], [4.813, 6.821, 9.964], [5.164, 1.543, 8.342], [1.796, 7.912, 6.771], [6.232, 7.934, 8.052], [1.015, 1.449, 5.022], [0.284, 9.849, 7.166], [3.669, 4.371, 4.159], [7.365, 1.299, 0.638], [3.896, 7.51, 3.066], [0.61, 3.563, 3.76], [3.076, 5.706, 8.018], [4.821, 3.974, 9.975], [3.02, 4.272, 1.56], [5.283, 9.57, 4.726], [2.565, 1.805, 3.077], [6.077, 8.23, 1.435], [8.39, 9.295, 0.732], [4.522, 6.96, 5.776], [6.227, 1.761, 4.348], [1.391, 2.226, 0.388], [10.337, 0.592, 9.808], [7.817, 0.026, 2.905], [8.919, 1.018, 5.485], [6.557, 7.024, 4.084], [2.468, 10.029, 1.945], [9.505, 3.172, 0.554], [9.237, 7.639, 8.27], [5.98, 9.936, 9.809], [1.559, 5.976, 3.792]], "Ti": [[0.62, 8.817, 5.623], [9.392, 9.495, 2.434], [2.197, 2.912, 4.774], [3.127, 5.726, 3.037], [6.717, 1.932, 2.296], [6.092, 5.817, 6.092], [9.698, 5.881, 8.788], [9.887, 2.144, 4.179], [1.639, 0.139, 3.554], [7.759, 8.409, 7.364]], "Zr": [[7.07, 0.016, 4.836], [0.127, 5.207, 5.178], [9.491, 1.079, 7.459], [7.862, 3.201, 10.083], [9.791, 8.964, 9.833]]}}, "run_times": ["melt and quench on the learned potential PET-MAD-S 1.6, 6 runs (97 to 102 atoms): 3,763 to 6,935 s each on 4 vCPUs (AMD EPYC, Intel Xeon).", "r²SCAN+rVV10 relaxation in VASP, 6 runs (97 to 102 atoms): 275 to 1,295 s each on 16 vCPUs (AMD EPYC, Intel Xeon).", "r²SCAN response to a field in VASP, 4 runs (100 to 102 atoms): 735 to 1,554 s each on 16 vCPUs (AMD EPYC, Intel Xeon).", "r²SCAN+rVV10 force constants in VASP, 4 runs (100 to 102 atoms): 442 to 981 s each on 16 vCPUs (AMD EPYC, Intel Xeon).", "r²SCAN+rVV10 elastic constants in VASP, 6 runs (97 to 102 atoms): 820 to 1,213 s each on 16 vCPUs (AMD EPYC, Intel Xeon).", "HSE06 levels in VASP, 4 runs (100 to 102 atoms): 137 to 221 s each on 16 vCPUs (AMD EPYC, Intel Xeon).", "r²SCAN optical spectrum in VASP, 4 runs (100 to 102 atoms): 489 to 627 s each on 16 vCPUs (AMD EPYC, Intel Xeon).", "r²SCAN response to a field in VASP (again, by damped steps, as the Born charges had missed their sum rule) (102 atoms): 1,327 s on 16 vCPUs (Intel Xeon)."]}